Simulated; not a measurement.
{"formula": "Zr5Ir6In", "space_group": "Immm", "property": "electric field gradients and quadrupole couplings", "method": {"name": "r²SCAN", "program": "dft", "known_error": "These runs use's own PAW data, which differ from the ground state's."}, "notes": ["The gradients are for atoms at rest. Vzz is the tensor's principal value of largest size. A coupling is the size of eQVzz/h, for the isotope's tabulated quadrupole moment Q (Stone, IAEA, INDC(NDS)-0833, 2021). A site's number counts its element's sites in the structure's order.", "Spin–orbit coupling is left out, which can move the gradients at and beside Ir and In. In our tests it moved some heavy elements' by next to nothing, and Bi's in Bi₂Se₃ by over half."], "caution": "Some of these results are doubtful; see the notes after them.", "structure": {"cell": {"a": 4.376, "b": 7.321, "c": 13.118}, "sites": [["Zr", "2a", 0, 0, 0], ["Zr", "4i", 0, 0, 0.3329], ["Zr", "4j", 0.5, 0, 0.1601], ["Ir", "4h", 0, 0.2435, 0.5], ["Ir", "8l", 0, 0.255, 0.169], ["In", "2d", 0.5, 0, 0.5]], "relaxed_in": "r²SCAN", "starting_structure": "a calculated one from the Alexandria database"}, "values": {"sites": {"Zr1": {"Vzz_1e21_V_per_m2": 2.35, "asymmetry": 0.25, "isotope": "91Zr", "quadrupole_coupling_size_MHz": 10.0, "highest_NQR_line_MHz": 2.97}, "Zr2": {"Vzz_1e21_V_per_m2": -2.64, "asymmetry": 0.29, "isotope": "91Zr", "quadrupole_coupling_size_MHz": 11.2, "highest_NQR_line_MHz": 3.32}, "Zr3": {"Vzz_1e21_V_per_m2": -3.81, "asymmetry": 0.57, "isotope": "91Zr", "quadrupole_coupling_size_MHz": 16.2, "highest_NQR_line_MHz": 4.6}, "Ir1": {"Vzz_1e21_V_per_m2": 2.0, "asymmetry": 0.85, "Vzz_axis": "along a", "isotope": "191Ir", "quadrupole_coupling_size_MHz": 39.5, "highest_NQR_line_MHz": 22.0}, "Ir2": {"Vzz_1e21_V_per_m2": 2.82, "asymmetry": 0.94, "Vzz_axis": "at 51° to its shortest bond (to Zr)", "isotope": "191Ir", "quadrupole_coupling_size_MHz": 55.7, "highest_NQR_line_MHz": 31.7}, "In": {"Vzz_1e21_V_per_m2": 4.81, "asymmetry": 0.67, "isotope": "115In", "quadrupole_coupling_size_MHz": 89.7, "highest_NQR_line_MHz": 14.4}}}, "ground_state": {"method": "r²SCAN", "program": "dft", "energy_above_hull_meV_per_atom": 73, "magnetic_order": "none"}, "notes_on_the_results": {"notes": ["At Ir1, a coarser mesh of k-points changes the gradient by 6%.", "By Löwdin's projections in the DFT code, Ir1's d orbitals hold 8.04 electrons, and dxy + dx²−y² − (dxz + dyz)/2 − dz² is +0.03, with z along the axis of Vzz; Ir2's d orbitals hold 8.01 electrons, and dxy + dx²−y² − (dxz + dyz)/2 − dz² is −0.09, with z along the axis of Vzz. These counts move charge from anions to cations, so they compare only between sites with like neighbours, and to about 0.03 electron. A positive imbalance makes Vzz more positive, but uneven p orbitals, which aren't counted, often outweigh it.", "The gradient at Ir1 and Ir2 is less sure than the known error says.", "At Zr1, Zr2, Zr3 and In, a coarser mesh of k-points may change the gradient by up to a quarter, or by 0.04 × 10²¹ V/m² where it is small.", "Where the asymmetry is near 1, Vzz's sign and axis say little."]}, "run_times": {"this_property": ["r²SCAN single point with electric field gradients (12 atoms, 960 k-points): 2.4 min on 4 vCPUs (Intel Xeon).", "r²SCAN single point with electric field gradients on a coarser k-mesh as a check (12 atoms, 480 k-points): 67 s on 4 vCPUs (Intel Xeon).", "r²SCAN single point (12 atoms, 480 k-points): 21 s on 16 vCPUs (Intel Xeon).", "Together these used 20 vCPU-minutes."]}}